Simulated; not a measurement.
{"formula": "ZrSiSe", "space_group": "P4/nmm", "property": "Seebeck coefficient against doping and temperature", "of": {"carriers": "electrons"}, "method": {"name": "Boltzmann equation at a constant relaxation time, on HSE06's bands with spin–orbit coupling, as our own script fitted them to its levels and r²SCAN's", "program": "The DFT code and BoltzTraP2 26.3.1", "known_error": "In our tests on five undoped semimetals at 300 K, it had the wrong sign in two, and missed the measured coefficients by 8 to 79 μV/K, while it gave another, Fe₂VAl, a false gap of about 1 eV. In later tests with the DFT code on ScAs and WSi₂, whose bands overlap by over 1 eV, it had the right signs, and missed their small coefficients by up to 7 μV/K. Our only test on a doped crystal whose bands overlap by over 0.1 eV in r²SCAN was Cu₃SbSe₄, which is really a semiconductor, and there it missed measured coefficients by up to 370 μV/K."}, "notes": ["BoltzTraP2 interpolated the bands from 665 k-points that symmetry leaves distinct, and misses further points near the edges by about 11 meV.", "Each mass is that of one parabolic band with as many electrons and the same conductivity or Seebeck coefficient. Those are of the electrons alone, and count the undoped crystal's own among them.", "The values without an axis are for grains of all orientations side by side.", "While one sign of carrier conducts, the coefficient depends on how the relaxation time changes with energy, and not on its length. The second set of values has scattering in proportion to the density of states, which in doped crystals missed measurements by more, nearly always falling short, and sometimes had the wrong sign. Among undoped semimetals it had the measured sign in CoSi, NbP, NbAs, TaAs and ScAs, but on r²SCAN's bands not in Fe₂VAl.", "Doping only moves the Fermi level in the static crystal's bands, which is crude at 10²¹ per cm³. Phonon drag and polarons are left out, and whether the crystal can be so doped or so heated isn't calculated."], "caution": "Some of these results are doubtful; see the notes after them.", "values": {"net_doping_per_cm3": [1e+18, 1e+19, 1e+20, 1e+21], "seebeck_coefficient_microvolt_per_K": {"300 K": [13, 10, -18, -37], "600 K": [14, 11, -10, -59], "900 K": [15, 14, 1, -59]}, "seebeck_coefficient_with_scattering_by_density_of_states_microvolt_per_K": {"300 K": [16, 16, 5, -4], "600 K": [18, 17, 12, -9], "900 K": [21, 21, 18, -5]}, "seebeck_coefficient_by_axis_microvolt_per_K": {"a": {"300 K": [20, 17, -14, -39], "600 K": [21, 19, -4, -61], "900 K": [22, 20, 7, -60]}, "c": {"300 K": [-34, -34, -37, -24], "600 K": [-45, -46, -52, -44], "900 K": [-44, -44, -50, -54]}}, "conductivity_over_relaxation_time_1e18_per_ohm_m_s": {"300 K": [70, 70, 71, 200], "600 K": [99, 99, 99, 190], "900 K": [130, 130, 130, 180]}, "conductivity_over_relaxation_time_by_axis_1e18_per_ohm_m_s": {"a": {"300 K": [91, 90, 90, 270], "600 K": [130, 130, 130, 250], "900 K": [180, 180, 170, 240]}, "c": {"300 K": [29, 29, 33, 69], "600 K": [33, 33, 36, 65], "900 K": [38, 38, 40, 61]}}, "undoped_seebeck_coefficient_microvolt_per_K": {"300 K": 13, "600 K": 14, "900 K": 15}, "undoped_seebeck_coefficient_with_scattering_by_density_of_states_microvolt_per_K": {"300 K": 16, "600 K": 18, "900 K": 21}, "undoped_seebeck_coefficient_by_axis_microvolt_per_K": {"a": {"300 K": 21, "600 K": 21, "900 K": 22}, "c": {"300 K": -34, "600 K": -45, "900 K": -44}}, "undoped_conductivity_over_relaxation_time_1e18_per_ohm_m_s": {"300 K": 70, "600 K": 99, "900 K": 130}, "undoped_conductivity_over_relaxation_time_by_axis_1e18_per_ohm_m_s": {"a": {"300 K": 91, "600 K": 130, "900 K": 180}, "c": {"300 K": 29, "600 K": 33, "900 K": 38}}, "undoped_carriers_of_each_sign_per_cm3": {"300 K": 9.8e+19, "600 K": 1.7e+20, "900 K": 2.8e+20}, "fermi_level_above_the_conduction_band_bottom_eV": {"300 K": [0.12, 0.12, 0.15, 0.3], "600 K": [0.12, 0.12, 0.14, 0.29], "900 K": [0.11, 0.11, 0.13, 0.27]}, "conductivity_mass_in_electron_masses": {"300 K": [0.1, 0.1, 0.1, 0.14], "600 K": [0.12, 0.12, 0.12, 0.16], "900 K": [0.14, 0.14, 0.14, 0.18]}, "seebeck_mass_in_electron_masses": {"300 K": [1.1, 1.2, 1.2, 1.3], "600 K": [1.2, 1.2, 1.3, 1.2], "900 K": [1.2, 1.2, 1.2, 1.1]}, "highest_power_factor_over_relaxation_time_1e10_W_per_m_K2_s": {"300 K": 38, "600 K": 68, "900 K": 62}, "doping_at_that_power_factor_per_cm3": {"300 K": 6e+20, "600 K": 8e+20, "900 K": 1e+21}, "seebeck_coefficient_at_that_power_factor_microvolt_per_K": {"300 K": -53, "600 K": -64, "900 K": -59}, "overlap_of_these_bands_eV": 0.23}, "structure": {"origin_choice": 2, "cell": {"a": 3.604, "c": 8.681}, "sites": [["Zr", "2c", 0.25, 0.25, 0.2485], ["Si", "2a", 0.75, 0.25, 0], ["Se", "2c", 0.25, 0.25, 0.6301]], "relaxed_in": "r²SCAN", "starting_structure": "a measured one from the Crystallography Open Database"}, "ground_state": {"method": "r²SCAN", "program": "dft", "energy_above_hull_meV_per_atom": 0, "magnetic_order": "none"}, "notes_on_the_results": {"notes": ["The bands are r²SCAN's, corrected by a fit to HSE06's own levels at 71 k-points. Near the edges the fit misses a point that is left out of it by about 7 meV, on average.", "The bands have an overlap of 0.23 eV, against an overlap of 0.21 eV in r²SCAN with spin–orbit coupling. A narrow gap or an overlap can change much with the method, and these results with it.", "Within 0.3 eV of their bottom, the conduction bands have minima at a point near k = (0.3, 0, 0.5) (4 valleys), at a point near k = (0.43, 0, 0.08) (8 valleys, 0.09 eV higher), at a point near k = (0.39, 0.05, 0) (8 valleys, 0.11 eV higher) and at a point near k = (0.35, 0.07, 0) (8 valleys, 0.13 eV higher). Here k is in the reciprocal axes of the conventional cell. Valleys with a barrier of under 15 meV between them count as one.", "If the real crystal has a gap, even HSE06 may leave it too narrow or closed, since the structure was relaxed without one, which can move the bonds that set it.", "The undoped crystal's own electrons and holes change the coefficient by 10 μV/K or more up to 10²⁰ per cm³ at 300 K, up to 10²¹ at 600 K and up to 10²¹ at 900 K, and the second set's often at heavier doping and lower temperature too. Those values, of which some even have their sign reversed, hang on the overlap, and on giving electrons and holes the same relaxation time.", "The undoped values hang on the overlap, and the coefficient above all on the assumption that electrons and holes have the same relaxation time.", "The highest power factor is sought among the dopings of 10¹⁷ to 10²¹ per cm³ that give the coefficient the carriers' own sign, and leave the Fermi level within 0.5 eV of the overlap. At 900 K it is still rising at one of those limits. At 300, 600 and 900 K its coefficient is under 100 μV/K in size, so the carriers' own conduction of heat would leave a poor thermoelectric."]}, "run_times": {"this_property": ["r²SCAN+SOC single point with band energies, 9 runs (6 atoms, 432 k-points): from 7 s (bands at 15 k-points) to 19 s (bands at 114 k-points) on 16 vCPUs (AMD EPYC), summing to 2.0 min.", "Gaussian-process model of a hybrid's correction to the bands, 4 runs: 2 s each on 4 vCPUs (AMD EPYC), summing to 8 s.", "HSE06+SOC single point with band energies, 3 runs (6 atoms, 64 k-points, light settings): from 61 s to 69 s (both of those: bands at 17 k-points) on 16 vCPUs (AMD EPYC), summing to 3.2 min.", "BoltzTraP2, band interpolation and Boltzmann transport (6 atoms, 5 bands, 665 irreducible k-points): 22 s on 4 vCPUs (AMD EPYC).", "BoltzTraP2, band interpolation and search for valleys (6 atoms, 5 bands, 665 irreducible k-points): 20 s on 4 vCPUs (AMD EPYC).", "Together these used 88 vCPU-minutes."]}}